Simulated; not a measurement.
{"formula": "Ba4RhAg2", "space_group": "C2/m", "property": "plasma frequency and Fermi velocity", "method": {"name": "r²SCAN", "program": "The DFT code and BoltzTraP2 26.3.1", "known_error": "In our tests on 28 metals, its plasma frequencies missed the measured ones by 13% in the median and were mostly too high, most of all in the magnets Fe and FeSn, at 1.7 and 2.6 times the measured."}, "notes": ["BoltzTraP2 interpolated the bands from 614 irreducible k-points. The sums over the Fermi surface are at 300 K, without spin–orbit coupling. The plasma frequency is Drude's, unscreened. All electrons are taken to have one mean free path λ, which isn't calculated. Correlations that make electrons heavier are left out."], "structure": {"cell": {"a": 16.801, "b": 4.72, "c": 6.996, "beta": 101.66}, "sites": [["Ba", "4i", 0.1474, 0, 0.8167], ["Ba", "4i", 0.4192, 0, 0.7409], ["Rh", "2a", 0, 0, 0], ["Ag", "4i", 0.2394, 0, 0.3791]], "relaxed_in": "r²SCAN", "starting_structure": "a calculated one from the Alexandria database"}, "values": {"plasma_frequency_eV": 2.21, "rms_fermi_velocity_1e5_m_per_s": 3.65, "resistivity_times_mean_free_path_1e-16_ohm_m2": 39.2, "lowest_plasma_frequency_eV": 1.78, "highest_plasma_frequency_eV": 2.41, "resistivity_times_mean_free_path_along_best_axis_1e-16_ohm_m2": 32.3, "resistivity_times_mean_free_path_along_worst_axis_1e-16_ohm_m2": 54.7}, "ground_state": {"method": "r²SCAN", "program": "dft", "energy_above_hull_meV_per_atom": 33, "magnetic_order": "none"}, "notes_on_the_results": {"notes": ["The plasma frequency is 2.41 eV at 24° from c, 2.39 along b and 1.78 at 12° from [101], with a root mean square of 2.21. On their own k-mesh, these sums have 0.55 states per eV and atom at the Fermi level.", "The resistivity times λ is 32.3 × 10⁻¹⁶ Ω m² at 24° from c, 36.8 along b and 54.7 at 12° from [101], with a harmonic mean of 39.2."]}, "run_times": {"this_property": ["r²SCAN single point with band energies, 5 runs (7 atoms, 196 k-points): from 11 s (bands at 82 k-points) to 24 s (bands at 320 k-points) on 16 vCPUs (AMD EPYC), summing to 90 s.", "BoltzTraP2, band interpolation and Boltzmann transport, 3 runs (7 atoms, 4 bands): from 2 s (82 irreducible k-points) to 3 s (614 irreducible k-points) on 4 vCPUs (AMD EPYC), summing to 8 s.", "Together these used 25 vCPU-minutes."]}}